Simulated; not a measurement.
{"formula": "Co2FeGa", "space_group": "P4/mmm", "property": "magnetocrystalline anisotropy and orbital moments", "method": {"name": "r²SCAN with spin–orbit coupling, in the projected form, by second variation, summed by tetrahedra", "program": "dft", "known_error": "On 20 ferromagnetic metals in our tests, given their measured structures and orders, it had the measured easy direction for 16 and the anisotropy constant within a factor of two for 10, but another order can reverse its sign. r²SCAN has no unique form for spins that can tilt. On 60 random magnets with small cells, in the DFT code but with smearing, older PAW data and coarser k-meshes, the spin–orbit part in its multicollinear form, which we trust less, differed from the projected form's by a median of 21%, and had the other sign for 6. In the projected form, second variation came within 10% of self-consistent runs for 56 of the 58 of those that had both."}, "notes": ["The anisotropy is for 0 K, and includes the dipolar energy. We haven't tested the orbital moments against measurements.", "The remaining notes are on the crystal's structure and ground state.", "r²SCAN puts the magnetic metals Cr, Fe and Co too low in energy beside many of their compounds, so one that has been made can seem unstable, most of all where that element is among its competing phases.", "r²SCAN can give a metal moments that are too large, or that the real one lacks, and can choose the wrong order."], "values": {"anisotropy_constant_MJ_per_m3": -0.63, "anisotropy_energy_meV_per_magnetic_atom": -0.061, "easy_plane_at_right_angles_to": "c", "direction_is_clear_of_the_k_point_error": true, "orbital_moments_μB": {"spins along c": {"Co": 0.052, "Fe": 0.048}, "spins along a": {"Co": 0.054, "Fe": 0.045}}}, "structure": {"cell": {"a": 2.889, "c": 5.583}, "sites": [["Co", "2g", 0, 0, 0.2432], ["Fe", "1c", 0.5, 0.5, 0], ["Ga", "1d", 0.5, 0.5, 0.5]], "relaxed_in": "r²SCAN", "starting_structure": "a calculated one from the Open Quantum Materials Database"}, "ground_state": {"method": "r²SCAN", "program": "dft", "energy_above_hull_meV_per_atom": 43, "magnetic_order": "antiferromagnetic"}, "notes_on_the_results": {"notes": ["In the calculated order, spins are parallel out to 2.72 Å, and opposed in all of the Co–Co pairs at 2.87 Å and in none at 2.89 Å. The real crystal's pattern can be another.", "Spin–orbit coupling is added to the collinear state by second variation. In r²SCAN the spin moments within atomic spheres are Co ±1.53, Fe ±3.11 μB. The magnetic atoms are taken to be those of Co and Fe.", "The spins lie in the plane at right angles to c. Along c they cost 0.061 meV per magnetic atom more, so K = −0.63 MJ/m³, to within about 0.02 from the k-points and how they are summed.", "In meV per magnetic atom, the energy along a less that along c is made of +0.047 from spin–orbit coupling in second variation with smearing, +0.001 from removing the smearing and −0.109 from the dipolar fields between the atoms (without a sample's shape). Half the change in each element's spin–orbit energy is Co +0.016, Fe +0.023, Ga +0.008. That splits what two elements cause together equally between them, and would add up to the first part if second order were exact.", "Orbital moments are means over a site's atoms, projected on orthogonalised (Löwdin) atomic orbitals, in second variation, and positive where parallel to the atom's spin.", "The dipolar part is summed over the spin density of the run without spin–orbit coupling. It leaves out each atom's field on itself, taking an atom to be all the points that lie nearest to it. With touching spheres as the atoms, it would be −0.108 meV per magnetic atom, in place of −0.109.", "In its projected form, r²SCAN sees the spin density only along the direction that is being tested, so a tilt of the spins away from that direction has no exchange field.", "The finest k-mesh has 3,200 points. The directions' energies are summed on it by tetrahedra, which have no smearing but converge more slowly with the k-mesh. The density, the spin and orbital moments and the elements' shares have a Gaussian smearing of 0.1 eV. The PAW data and the cutoff, of 561 eV, are the defaults of the DFT code.", "The remaining notes are on the crystal's structure and ground state.", "The crystal lies 43 meV per atom above another structure of this formula, a measured one (COD 1524168) in space group Fm-3m."]}, "run_times": {"this_property": ["r²SCAN single point (8 atoms, 400 k-points, spin-polarised): 11 s on 4 vCPUs (Intel Xeon).", "NumPy and SciPy, dipolar sum over the spin density: 3 s on 4 vCPUs (Intel Xeon).", "r²SCAN single point with force-theorem magnetic anisotropy, continued from the converged state (8 atoms, 400 k-points, 3,200-point k-mesh for the non-self-consistent bands, spin-polarised): 2.8 min on 4 vCPUs (Intel Xeon).", "Together these used 12 vCPU-minutes."]}}